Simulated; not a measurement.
{"formula": "CuZn", "space_group": "Pm-3m", "property": "Bader charges", "method": {"name": "r²SCAN, with Bader's analysis of the density", "program": "our DFT code", "known_error": "In our tests on over 100 crystals, our DFT code's and VASP's mean charges of an element differed by 0.01 e in the median, and by about 0.3 e at most, in perchlorates, where our DFT code's match a calculation with all the electrons."}, "notes": ["A Bader charge is not an oxidation state: in a salt it's usually smaller, and in an alloy it also counts how the atoms share the space.", "Our own script averages the atoms' charges, and gives any maximum of the density on a bond between two like atoms of a non-metal or metalloid to those atoms.", "Electrons between the atoms, as in an electride, count as an atom's unless the density has a maximum there."], "caution": "The crystal's structure or ground state is in some doubt; see the notes after the results.", "values": {"mean_charges_e": {"Cu": -0.17, "Zn": 0.17}, "mean_basin_volumes_Å3": {"Cu": 12.7, "Zn": 12.2}}, "structure": {"cell": {"a": 2.919}, "sites": [["Cu", "1a", 0, 0, 0], ["Zn", "1b", 0.5, 0.5, 0.5]], "relaxed_in": "r²SCAN", "starting_structure": "a measured one from the Crystallography Open Database"}, "ground_state": {"method": "r²SCAN", "program": "our DFT code", "energy_above_hull_meV_per_atom": 2, "magnetic_order": "none"}, "notes_on_the_results": {"notes": ["The remaining notes are on the crystal's structure and ground state.", "Learned potentials relaxed some other structures of this formula and put them higher, and DFT didn't calculate them, so one may still be lower."]}, "run_times": {"this_property": ["Our DFT code, r²SCAN single point with Bader charges (2 atoms, 8,788 k-points): 3 s on 4 vCPUs (AMD EPYC)."]}}